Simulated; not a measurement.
{"formula": "Pd6Cu5Al", "space_group": "Cmmm", "property": "orbital make-up of the electronic states", "method": {"name": "r²SCAN, with Löwdin's projections of the states", "program": "our DFT code", "known_error": "In our tests on 61 crystals, our DFT code and VASP agreed within 0.05 eV on a centre and 1 point on a share nine times in ten, but another choice of orbitals often changes a share by 10 to 60% of itself, and typically moves a centre by 0.1 eV, or by 0.3 for an early metal's d and 0.7 for a metal's p."}, "notes": ["Our DFT code projects the states on free atoms' orbitals, made orthogonal by Löwdin's method, and our own script averages over energy, so counts and shares are approximate.", "A shell's centre is the mean energy of the middle 80% of its filled states, over all its element's atoms, and its marks are the means around their 10% and 90% points. Its count includes its share of the bonds, so a formally empty shell has one too.", "Energies are from the Fermi level, and states are counted down to −12 eV, or −17 for Al 3p. A shell may have gaps between its marks, so its centre is a mean and needn't be a level. Weight in a distant band can pull a mark far out, and the centre too.", "Densities of states are of both spins, and are converged to about 5%, except beside narrow peaks and in dips. Those at the Fermi level are averaged over about 0.1 eV, so beside a steep edge they take in its tail.", "The rest of the states lies in shells that aren't named, such as most elements' outer s, or in no orbital, as between the atoms. Most metals' empty p shells aren't projected on, so their neighbours' counts and shares take in part of that weight."], "values": {"filled_shells": {"Pd 4d": {"electrons_per_atom": 9.5, "centre_eV": -2.96, "lower_mark_eV": -4.9, "upper_mark_eV": -1.0}, "Cu 3d": {"electrons_per_atom": 9.8, "centre_eV": -2.16, "lower_mark_eV": -4.0, "upper_mark_eV": -1.0}, "Al 3p": {"electrons_per_atom": 2.1, "centre_eV": -4.15, "lower_mark_eV": -6.2, "upper_mark_eV": -1.1}}, "states_at_the_fermi_level_per_eV_per_atom": 0.23, "mean_states_per_eV_per_atom_in_ranges_from_the_fermi_level": {"−1.5 to 0 eV": 1.62, "−0.3 to 0 eV": 0.24, "0 to 0.3 eV": 0.21, "0 to 1.5 eV": 0.27}, "shares_at_the_fermi_level_percent": {"Pd 4d": 29, "Cu 3d": 25, "Al 3p": 10, "the rest": 36}, "states_at_the_fermi_level_per_eV_per_atom_of_its_element": {"Pd 4d": 0.14, "Cu 3d": 0.14, "Al 3p": 0.27}}, "structure": {"cell": {"a": 4.218, "b": 12.655, "c": 5.978}, "sites": [["Pd", "4k", 0, 0, 0.2549], ["Pd", "8n", 0, 0.3355, 0.2509], ["Cu", "2b", 0.5, 0, 0], ["Cu", "4i", 0, 0.1667, 0], ["Cu", "4j", 0, 0.1701, 0.5], ["Al", "2c", 0.5, 0, 0.5]], "relaxed_in": "r²SCAN", "starting_structure": "a calculated one from the Open Quantum Materials Database"}, "ground_state": {"method": "r²SCAN", "program": "our DFT code", "energy_above_hull_meV_per_atom": 0, "magnetic_order": "none"}, "notes_on_the_results": {"notes": ["Within 1.5 eV of the Fermi level the density of states, per eV and atom and averaged over about 0.1 eV, is highest (3.90) at −1.45 eV. It stays above half of that from −1.93 to −0.73 eV, which reaches beyond those 1.5 eV. Within 1.5 eV of the Fermi level it is lowest (0.16) at +0.40 eV."]}, "run_times": {"this_property": ["Our DFT code, r²SCAN single point with density of states (12 atoms, 486 k-points, 2,816-point k-mesh for the density of states): 51 s on 16 vCPUs (AMD EPYC)."]}}